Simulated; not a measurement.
{"formula": "Ca4SiN4", "space_group": "P2_1/c", "property": "point defect", "of": {"defect": "P on Si's site"}, "method": {"name": "DD-RSH-CAM supercell at one k-point, with the atoms held where r²SCAN left them after a search in PBEsol, and corrected for its size", "program": "VASP 6.6.1, with our DFT code for the band gap and the permittivities, and pydefect 0.10.1 for the correction", "known_error": "Seventeen donors' levels were 0.19 eV from measured ones on average, but the six deeper than 0.1 eV were 0.4 off and the worst 1.7."}, "notes": ["Charges from +1 to −1 were calculated, in a supercell of 72 atoms whose images lie 10.9 Å apart. There, at one mean-value k-point, away from Γ, VASP relaxed eleven defect structures with PBEsol, and then, with r²SCAN, the best at each charge that the defect held. A relaxation stops, often at its first step in the second functional, once it is predicted to gain under 4 meV more in the first or 8 meV in the second, and that gain is counted. One that runs out of steps may have up to 50 meV left. The size correction (after Kumagai and Oba) uses a static permittivity of 13.2 to 17.7 by axis.", "Only the nearest neighbours are listed, so longer bonds may be left out.", "A shallow level's depth isn't the hybrid's own, since the model takes its mass and permittivity from the study in r²SCAN.", "The remaining notes are on the crystal's structure and ground state.", "The gap in r²SCAN is typically 20 to 30% too narrow, by our tests."], "caution": "Some of these results are doubtful; see the notes after them.", "structure": {"cell": {"a": 9.138, "b": 5.958, "c": 10.952, "beta": 116.29}, "sites": [["Ca", "4e", 0.0459, 0.0805, 0.3787], ["Ca", "4e", 0.149, 0.0776, 0.154], ["Ca", "4e", 0.3548, 0.6514, 0.2317], ["Ca", "4e", 0.4194, 0.244, 0.4563], ["Si", "4e", 0.233, 0.6464, 0.4516], ["N", "4e", 0.0941, 0.7458, 0.5114], ["N", "4e", 0.1626, 0.0684, 0.8256], ["N", "4e", 0.3001, 0.621, 0.8885], ["N", "4e", 0.3984, 0.5306, 0.6047]], "relaxed_in": "r²SCAN", "starting_structure": "a measured one from the Crystallography Open Database"}, "values": {"host_band_gap_eV": 2.93, "stable_charges": [1, 0], "transition_levels": [{"charges": "+1/0", "above_valence_band_eV": 2.89, "below_conduction_band_eV": 0.03, "kind": "shallow donor"}]}, "ground_state": {"method": "r²SCAN", "program": "our DFT code", "energy_above_hull_meV_per_atom": 0, "magnetic_order": "none"}, "notes_on_the_results": {"notes": ["VASP then ran DD-RSH-CAM on two of the defect's structures and on the perfect cell, with the atoms held. Those are the states that were stable in r²SCAN or might become so, and the hybrid hasn't tested any other charge. The valence-band top is the perfect cell's highest level, moved by r²SCAN's step from its k-point to the true top, and the gap of 2.9 eV is DD-RSH-CAM's by our DFT code. DD-RSH-CAM's share of exact exchange falls from 100% at short range to 19% at long range, which is the inverse of the crystal's electronic permittivity, and is half way between at 0.4 Å.", "As the Fermi level rises through the gap, the defect's charge goes from +1 to 0. (+1/0) is shallow: no deeper state of its electron was found, and a hydrogen-like model with a calculated band mass of 0.53 free-electron masses binds it by roughly 0.033 eV. No negative state was found to be stable in the gap.", "Counting from the valence-band top, the study from r²SCAN's energies, in HSE06's gap of 2.5 eV, has (+1/0) shallow, about 0.033 eV from the conduction-band bottom by a hydrogen-like model.", "At a charge of +1, it has 4 N at 1.67 to 1.71 Å, where Si had 4 N at 1.77 to 1.82 Å.", "In DD-RSH-CAM some of the charge is in a band at a charge of 0, so that state is left out.", "These further numbers aren't settled. A state at a charge of 0 isn't counted, since some of the charge is in a band. If it is counted, then by DD-RSH-CAM's own states, at +1 and 0, (+1/0) lies 0.23 eV below the conduction-band bottom. The energy of so spread an electron depends on the cell. At its one k-point, the perfect crystal's lowest empty level lies 0.38 eV above the conduction-band bottom, and the electron gains up to 0.33 eV by exchange with itself.", "The remaining notes are on the crystal's structure and ground state.", "Learned potentials relaxed some other structures of this formula and put them higher, and DFT didn't calculate them, so one may still be lower."]}, "run_times": {"this_property": ["Our DFT code, r²SCAN DFPT permittivity and Born charges with their ground state (36 atoms, 36 k-points, further k-points of its own for the field's response): 74 s on 16 vCPUs (AMD EPYC).", "Our DFT code, RPA@r²SCAN dielectric matrix at one q-point with its ground state (36 atoms, 2 k-points, 2,230 empty bands, 100 eV screening cutoff): 84 s on 16 vCPUs (AMD EPYC).", "Our DFT code, DD-RSH-CAM single point (36 atoms, 24 k-points): 4.0 min on 32 vCPUs (Intel Xeon).", "Our DFT code, r²SCAN single point (36 atoms, 24 k-points): 13 s on 4 vCPUs (Intel Xeon 6975P-C).", "Our DFT code, HSE06 single point (36 atoms, 24 k-points): 2.1 min on 32 vCPUs (AMD EPYC).", "Our DFT code, r²SCAN single point with band energies (36 atoms, 50 k-points, bands at 4 k-points): 9 s on 16 vCPUs (AMD EPYC).", "Our DFT code, r²SCAN DFPT Γ-point phonons, permittivity and Born charges with their ground state (36 atoms, 36 k-points, further k-points of its own for the field's response): 1.9 min on 16 vCPUs (AMD EPYC).", "pydefect, finite-size charge corrections, 11 runs: 2 to 3 s each on 4 vCPUs, summing to 23 s.", "Its runs, timed or not, include those on the perfect crystal, and the semilocal search for the defect's structures."]}}